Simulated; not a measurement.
{"material": "amorphous SiO₂/largely crystalline HfO₂ with an oxide layer of 50% Pb and 50% Sr", "family": "dipole layers between amorphous silica and largely crystalline hafnia", "design": {"dopant": "Sr", "codopant": "Pb", "share": 50}, "added_cations_1e14_per_cm2": {"Pb": 3.63, "Sr": 3.63}, "method": "Learned potentials made this structure. NEP89 quenched the two films, and PET-MAD relaxed them, and then, with every mass set to 25 u, melted the middle of the stack at 5000 K, held it at 3200 K for 4.5 ps, cooled it to 1400 K in 9 ps and then to 100 K, and relaxed it. r²SCAN at 500 eV (PAW, Γ point, dipole correction) then relaxed it for up to 12 steps, towards 0.12 eV/Å. Atoms tagged 0 stayed where the potentials put them, and those tagged 2 moved as one body. The undoped stacks' and crystalline oxides' values were calculated beforehand in the DFT code, with the same PAW files. A threshold shift is the vacuum step of a blank, which is the same stack with a layer of HfO₂, less this stack's.", "check_against_measurements": "This method missed its check: for six elements, differences between mean shifts were 0.32 V off, where 0.25 was allowed and predicting no change gives 0.44. That supports a large change's direction, and not its size. The other quantities are unchecked. No measured shift was compared for Pb. Measured with Sr alone, in other stacks: the most negative of five caps of unknown dose (Kirsch et al., Applied Physics Letters, 2008), whose shifts were 0.25 to 0.6 V in size (Sivasubramani et al., VLSI Symposium 2007).", "limits": "There is no silicon channel, gate metal or fixed charge, and the layer was put at the interface by hand. The potentials have no explicit long-range electrostatics. PET-MAD's energies favour large dipoles more than r²SCAN's do, so it probably exaggerates differences between layers. The slab's free faces can set its gap. The melt's height is fixed by an assumed volume for each oxide, which the added thickness mostly repeats.", "note": "This is one small glass. Its step scatters from glass to glass by 0.6 to 1.2 V, depending on the layer, so only the mean of many is a prediction. A state's shares are as the DFT code divides it among the atoms, and another division would give other shares.", "zero_of_the_shifts": "The blank only adds HfO₂ to HfO₂, which should shift nothing, yet its vacuum step lies 0.26 ± 0.05 V from that of the stack with no layer, for an unknown cause. So the zero of these shifts is unsure by about that much, and those from the blank were mostly more negative than the measured ones.", "threshold_shift_of_all_cells_V": {"mean": -1.064, "standard_error": 0.081, "cells": 126, "mean_from_the_stack_with_no_layer": -0.791}, "r2SCAN": {"vacuum_step_hafnia_less_silica_eV": -0.941, "slab_gap_eV": 3.241, "highest_filled_state_shares": {"O": 0.95, "Si": 0.02, "Hf": 0.0, "Pb": 0.01, "Sr": 0.02}, "lowest_empty_state_shares": {"O": 0.4, "Si": 0.0, "Hf": 0.2, "Pb": 0.39, "Sr": 0.0}, "threshold_shift_V": -0.481, "largest_force_left_eV_per_angstrom": 0.084, "dopants": {"Pb": {"effective_coordination_number": 3.7, "oxygen_bond_angstrom": 2.407, "share_of_its_oxygens_on_Si": 0.47, "share_of_its_oxygens_on_Hf": 0.71}, "Sr": {"effective_coordination_number": 5.2, "oxygen_bond_angstrom": 2.531, "share_of_its_oxygens_on_Si": 0.59, "share_of_its_oxygens_on_Hf": 0.64}}, "Si_O_Si_bridges": 40, "oxygens_on_one_Si": 16, "O_O_bonds": 0}, "structure_from_the_learned_potentials": {"cell_angstrom": [10.5, 10.5, 29.0], "elements": "O O Si O O O O O O Si Si O Si Si Si O O O Si O O O Si O O O Si Si O O Si O O O Si O Si O O Si O O O O O Si O Si O Si Si O O Si Si Si O O O O O Si O O O O Si Si O O O O Hf Hf O Hf O O Hf O Hf O O Hf Hf O Hf O Hf O O O O O O Hf O O O O O Hf O Hf O O Hf Hf O O Hf O O O O O O O O O Hf O O O O Hf O O Hf Hf Hf O O Hf O Hf Hf O O O O O Hf O O Pb O Sr O O Sr O O O Sr Pb Pb O Pb Sr", "tags": "1000010001111101010001000001111010010001110111011001110010010001001010101112121211112221212222111111221111212121222121221211221211112222222211221111111111111111", "positions_angstrom": [[5.256, 3.8, 9.968], [2.27, 1.735, 8.226], [4.449, 5.534, 6.028], [8.019, 7.15, 5.036], [8.524, 3.012, 6.26], [10.401, 4.852, 10.404], [5.318, 6.712, 5.287], [0.569, 9.319, 8.476], [6.514, 10.289, 7.526], [2.072, 2.604, 9.594], [9.297, 7.163, 14.142], [5.593, 8.84, 9.428], [0.71, 2.35, 15.637], [3.152, 9.26, 12.763], [6.81, 8.898, 8.343], [8.378, 1.72, 14.043], [5.598, 1.404, 5.663], [8.318, 9.022, 8.986], [6.651, 0.181, 5.928], [6.735, 7.722, 7.234], [9.37, 0.597, 7.679], [2.27, 4.222, 9.483], [8.494, 4.187, 7.373], [1.124, 5.967, 8.151], [9.398, 8.479, 6.727], [2.342, 7.92, 7.005], [1.857, 1.486, 6.638], [9.796, 3.356, 10.009], [5.087, 0.871, 9.781], [7.702, 7.196, 13.911], [7.218, 0.926, 14.805], [7.057, 4.287, 8.073], [1.987, 5.781, 12.968], [2.818, 5.676, 5.934], [5.484, 4.293, 8.418], [6.968, 9.899, 14.265], [4.62, 2.615, 6.161], [8.17, 0.663, 5.491], [8.886, 5.684, 6.957], [4.357, 9.905, 9.756], [9.791, 8.448, 15.034], [4.134, 8.345, 13.729], [1.88, 10.378, 6.406], [3.847, 9.498, 11.266], [0.583, 2.314, 10.171], [1.217, 5.45, 9.661], [4.791, 5.529, 7.624], [1.196, 6.963, 12.196], [5.684, 1.622, 14.576], [1.972, 9.331, 7.64], [1.638, 6.504, 6.685], [8.634, 2.971, 10.968], [2.684, 0.13, 13.467], [4.817, 2.297, 10.547], [9.27, 1.555, 6.356], [6.573, 7.714, 5.614], [1.751, 8.443, 12.52], [0.367, 1.914, 6.079], [4.869, 4.063, 5.428], [3.768, 3.066, 13.577], [4.868, 2.918, 7.762], [9.285, 6.987, 6.074], [3.149, 9.836, 8.632], [5.58, 2.185, 11.963], [9.59, 3.572, 8.401], [6.321, 9.27, 5.141], [5.344, 2.776, 13.457], [9.541, 9.507, 7.983], [3.189, 2.211, 10.693], [3.066, 2.214, 5.841], [1.528, 6.726, 10.616], [0.346, 6.641, 5.683], [5.098, 2.494, 19.058], [1.5, 6.883, 19.208], [8.646, 5.295, 17.941], [3.156, 0.721, 22.427], [6.269, 0.916, 20.294], [8.405, 9.813, 21.948], [5.08, 9.993, 19.76], [6.654, 7.408, 23.962], [8.339, 4.555, 19.759], [0.758, 2.931, 14.064], [1.572, 5.16, 15.782], [0.458, 9.188, 16.614], [10.155, 5.969, 22.438], [3.151, 4.595, 23.912], [8.409, 3.304, 23.535], [10.137, 6.996, 12.719], [4.907, 8.556, 23.532], [10.151, 3.179, 16.525], [1.407, 7.085, 22.146], [4.904, 1.84, 22.142], [4.906, 7.087, 22.144], [3.153, 9.845, 23.895], [6.288, 4.046, 13.779], [8.88, 9.169, 19.858], [4.795, 0.739, 18.167], [10.411, 5.693, 20.301], [1.267, 10.493, 17.923], [0.477, 0.731, 15.498], [10.154, 7.407, 23.961], [3.156, 5.968, 22.438], [5.299, 7.633, 16.432], [1.226, 3.908, 20.045], [10.029, 0.309, 20.248], [0.184, 8.321, 19.912], [6.655, 5.971, 22.435], [1.546, 10.027, 19.798], [10.159, 2.155, 23.955], [3.137, 6.38, 17.615], [8.406, 8.559, 23.533], [4.9, 3.673, 17.412], [8.41, 4.563, 21.955], [1.41, 1.839, 22.136], [1.401, 9.811, 21.948], [2.835, 8.49, 19.461], [6.658, 9.851, 23.904], [6.749, 8.856, 19.438], [4.911, 9.812, 21.949], [10.16, 4.597, 23.913], [2.967, 4.361, 17.262], [3.156, 2.151, 23.962], [6.868, 5.824, 20.335], [3.05, 3.233, 19.144], [4.901, 4.561, 21.956], [4.905, 3.304, 23.537], [3.228, 0.545, 20.344], [6.656, 4.598, 23.906], [10.244, 5.345, 16.774], [3.586, 7.25, 15.752], [2.377, 4.297, 14.161], [2.851, 5.806, 20.305], [8.404, 7.088, 22.144], [10.157, 0.72, 22.428], [6.655, 2.158, 23.958], [1.406, 8.555, 23.533], [6.655, 0.722, 22.43], [3.158, 7.405, 23.964], [10.155, 9.849, 23.903], [8.407, 1.839, 22.142], [7.007, 3.183, 19.142], [9.969, 3.131, 19.762], [1.408, 3.304, 23.534], [1.406, 4.56, 21.953], [2.274, 2.674, 16.124], [5.0, 6.691, 19.353], [7.406, 0.765, 16.394], [8.906, 1.602, 18.075], [9.487, 5.752, 14.96], [9.176, 9.508, 17.926], [3.603, 0.555, 15.798], [1.186, 4.862, 18.285], [0.412, 7.255, 17.396], [3.969, 5.21, 15.319], [7.384, 8.799, 16.407], [0.381, 0.615, 13.158], [6.232, 4.975, 15.851], [2.32, 8.787, 15.961], [6.406, 8.536, 12.693], [8.647, 3.864, 13.113]]}, "structure_after_r2SCAN": {"cell_angstrom": [10.5, 10.5, 29.0], "elements": "O O Si O O O O O O Si Si O Si Si Si O O O Si O O O Si O O O Si Si O O Si O O O Si O Si O O Si O O O O O Si O Si O Si Si O O Si Si Si O O O O O Si O O O O Si Si O O O O Hf Hf O Hf O O Hf O Hf O O Hf Hf O Hf O Hf O O O O O O Hf O O O O O Hf O Hf O O Hf Hf O O Hf O O O O O O O O O Hf O O O O Hf O O Hf Hf Hf O O Hf O Hf Hf O O O O O Hf O O Pb O Sr O O Sr O O O Sr Pb Pb O Pb Sr", "tags": "1000010001111101010001000001111010010001110111011001110010010001001010101112121211112221212222111111221111212121222121221211221211112222222211221111111111111111", "positions_angstrom": [[5.249, 3.83, 9.959], [2.27, 1.735, 8.226], [4.449, 5.534, 6.028], [8.019, 7.15, 5.036], [8.524, 3.012, 6.26], [10.472, 4.869, 10.408], [5.318, 6.712, 5.287], [0.569, 9.319, 8.476], [6.514, 10.289, 7.526], [2.115, 2.618, 9.592], [9.487, 7.367, 14.014], [5.589, 8.83, 9.404], [0.972, 2.543, 15.472], [3.278, 9.401, 12.72], [6.81, 8.898, 8.343], [8.699, 1.852, 13.881], [5.598, 1.404, 5.663], [8.318, 9.025, 8.983], [6.651, 0.181, 5.928], [6.735, 7.722, 7.234], [9.37, 0.597, 7.679], [2.322, 4.237, 9.474], [8.494, 4.187, 7.373], [1.124, 5.967, 8.151], [9.398, 8.479, 6.727], [2.342, 7.92, 7.005], [1.857, 1.486, 6.638], [9.836, 3.379, 10.002], [5.126, 0.898, 9.677], [7.888, 7.399, 13.819], [7.52, 1.101, 14.67], [7.057, 4.287, 8.073], [2.146, 5.895, 12.812], [2.818, 5.676, 5.934], [5.484, 4.293, 8.418], [7.238, 10.082, 14.132], [4.62, 2.615, 6.161], [8.17, 0.663, 5.491], [8.886, 5.684, 6.957], [4.39, 9.941, 9.705], [10.036, 8.669, 14.848], [4.315, 8.497, 13.638], [1.88, 10.378, 6.406], [3.938, 9.604, 11.224], [0.627, 2.346, 10.175], [1.278, 5.476, 9.657], [4.791, 5.529, 7.624], [1.343, 7.09, 12.093], [5.999, 1.814, 14.465], [1.972, 9.331, 7.64], [1.638, 6.504, 6.685], [8.676, 3.029, 10.967], [2.821, 0.27, 13.407], [4.873, 2.292, 10.501], [9.27, 1.555, 6.356], [6.573, 7.714, 5.614], [1.904, 8.548, 12.465], [0.367, 1.914, 6.079], [4.869, 4.063, 5.428], [4.073, 3.253, 13.436], [4.868, 2.918, 7.762], [9.285, 6.987, 6.074], [3.149, 9.836, 8.632], [5.736, 2.152, 11.854], [9.59, 3.572, 8.401], [6.321, 9.27, 5.141], [5.633, 2.903, 13.295], [9.541, 9.507, 7.983], [3.244, 2.207, 10.672], [3.066, 2.214, 5.841], [1.607, 6.81, 10.512], [0.346, 6.641, 5.683], [5.443, 2.707, 18.825], [1.852, 7.081, 19.007], [8.953, 5.549, 17.77], [3.514, 0.929, 22.224], [6.626, 1.128, 20.081], [8.764, 10.02, 21.745], [5.441, 10.208, 19.551], [7.013, 7.616, 23.759], [8.687, 4.759, 19.567], [0.994, 3.1, 13.898], [1.866, 5.35, 15.6], [0.732, 9.39, 16.45], [10.514, 6.176, 22.235], [3.51, 4.802, 23.709], [8.767, 3.512, 23.332], [10.277, 7.137, 12.574], [5.265, 8.763, 23.33], [10.433, 3.391, 16.366], [1.765, 7.292, 21.943], [5.262, 2.047, 21.939], [5.264, 7.295, 21.941], [3.512, 10.053, 23.692], [6.606, 4.171, 13.527], [9.237, 9.357, 19.687], [5.14, 0.938, 17.953], [10.774, 5.889, 20.103], [1.597, 10.682, 17.737], [0.687, 0.93, 15.387], [10.512, 7.615, 23.758], [3.514, 6.176, 22.236], [5.564, 7.878, 16.283], [1.582, 4.112, 19.853], [10.384, 0.499, 20.05], [0.53, 8.51, 19.728], [7.013, 6.179, 22.232], [1.906, 10.215, 19.605], [10.518, 2.362, 23.752], [3.446, 6.565, 17.434], [8.764, 8.766, 23.33], [5.24, 3.866, 17.18], [8.769, 4.771, 21.752], [1.768, 2.046, 21.933], [1.759, 10.018, 21.745], [3.183, 8.689, 19.246], [7.016, 10.058, 23.702], [7.089, 9.053, 19.228], [5.269, 10.019, 21.746], [10.519, 4.804, 23.71], [3.297, 4.56, 17.069], [3.514, 2.359, 23.759], [7.235, 6.05, 20.14], [3.42, 3.453, 18.949], [5.26, 4.768, 21.753], [5.263, 3.512, 23.334], [3.577, 0.748, 20.138], [7.014, 4.805, 23.704], [10.558, 5.551, 16.622], [3.873, 7.462, 15.578], [2.642, 4.444, 13.999], [3.198, 6.003, 20.107], [8.762, 7.295, 21.941], [10.516, 0.927, 22.226], [7.014, 2.365, 23.755], [1.764, 8.762, 23.33], [7.014, 0.93, 22.227], [3.516, 7.612, 23.761], [10.513, 10.056, 23.7], [8.765, 2.046, 21.939], [7.352, 3.408, 18.946], [10.324, 3.335, 19.568], [1.767, 3.511, 23.331], [1.764, 4.767, 21.75], [2.542, 2.871, 15.933], [5.357, 6.874, 19.136], [7.745, 0.955, 16.251], [9.239, 1.786, 17.929], [9.722, 5.976, 14.844], [9.509, 9.686, 17.754], [3.855, 0.72, 15.681], [1.52, 5.048, 18.092], [0.722, 7.449, 17.219], [4.248, 5.416, 15.124], [7.655, 9.0, 16.313], [0.417, 0.71, 13.08], [6.52, 5.177, 15.588], [2.592, 8.974, 15.82], [6.585, 8.74, 12.589], [9.008, 4.059, 13.036]]}, "run_times": ["melt and quench of 2 cells with the learned potential PET-MAD, 64 runs (160 atoms): 3,573 to 6,079 s each on 4 vCPUs (AMD EPYC, Intel Xeon).", "r²SCAN relaxation, 128 runs (160 atoms): 104 to 586 s each on 16 vCPUs (AMD EPYC, Intel Xeon).", "HSE06 single point, 4 runs (160 atoms): 405 to 635 s each on 16 vCPUs (AMD EPYC)."]}